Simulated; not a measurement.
{"formula": "TiCoRuAl", "space_group": "F-43m", "property": "infrared spectrum", "method": {"name": "r²SCAN, from the harmonic vibrations at Γ and the Born charges", "program": "dft", "known_error": "In our tests of r²SCAN on 200 measured infrared and Raman lines of 41 crystals, half of the frequencies were within 1.6% and nine in ten within 7%, soft ones worst, but no intensity was compared with a measurement."}, "notes": ["By symmetry, the optical modes are 3T2, seen in both Raman and infrared spectra.", "The lines are at their harmonic, transverse frequencies. Stability away from Γ wasn't calculated. Intensities are areas, averaged over directions and for a mole of the formula as it's written. A relative one has the largest as 100. Only the main shares of the kinetic energy are given.", "The remaining notes are on the crystal's structure and ground state.", "In an intermetallic compound, boride, carbide or silicide of a transition metal, the gap in r²SCAN can be too wide as well as too narrow."], "caution": "Some of these results are doubtful; see the notes after them.", "values": {"infrared_active_lines": 3, "strongest_line_cm-1": null}, "structure": {"cell": {"a": 5.917}, "sites": [["Ti", "4a", 0, 0, 0], ["Co", "4c", 0.25, 0.25, 0.25], ["Ru", "4d", 0.75, 0.75, 0.75], ["Al", "4b", 0.5, 0.5, 0.5]], "relaxed_in": "r²SCAN", "starting_structure": "a calculated one, made by putting other elements into a structure from the Materials Project or the Crystallography Open Database and relaxing it with the learned potential PET-OMat"}, "ground_state": {"method": "r²SCAN", "program": "dft", "energy_above_hull_meV_per_atom": 0, "magnetic_order": "none"}, "notes_on_the_results": {"notes": ["In r²SCAN the least direct gap is only 0.16 eV, under our limit of 0.3 eV, below which the response to a field may not be converged. So the spectrum's numbers are only as calculated, and none but the number of lines counts as a value.", "The Born charges, as means over directions and each element's atoms, are 5.89 for Ti, −4.43 for Co, −4.40 for Ru and 2.94 for Al. A flat surface's strongest phonon polariton, at which the permittivity is −1, lies at 308 cm⁻¹.", "The highest longitudinal wave lies at 353 cm⁻¹."]}, "run_times": {"this_property": ["r²SCAN DFPT Γ-point phonons, permittivity and Born charges with their ground state (4 atoms, 9×9×9 k-mesh, 33×33×33 k-mesh for the density and further k-points of its own for the field's response): 86 s on 4 vCPUs (AMD EPYC)."]}}